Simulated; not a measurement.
{"formula": "Tl2TiCl2F4", "space_group": "C2/m", "property": "effective masses", "method": {"name": "r²SCAN without spin–orbit coupling or phonons, as the bare bands' conductivity masses, averaged over each edge's carriers at 300 K", "program": "The DFT code and BoltzTraP2 26.3.1"}, "notes": ["A carrier's mass is the harmonic mean over directions.", "The distance to the next band is the least at one k-point, among the states within 0.1 eV of the edge.", "Spin–orbit coupling on its heavy atoms can change the masses markedly.", "Values are capped at 50 mₑ. A heavier mass is only rough, and the interpolation's noise can make it far too light.", "Coordinates of k are in the reciprocal axes of the conventional cell.", "The remaining notes are on the crystal's structure and ground state.", "The gap of a halide in r²SCAN is typically 25 to 35% too narrow, by our tests."], "caution": "Some of these results are doubtful; see the notes after them.", "structure": {"cell": {"a": 11.573, "b": 6.155, "c": 5.175, "beta": 94.12}, "sites": [["Tl", "4i", 0.3567, 0, 0.3372], ["Ti", "2a", 0, 0, 0], ["Cl", "4i", 0.1865, 0, 0.8182], ["F", "8j", 0.0519, 0.2158, 0.2291]], "relaxed_in": "r²SCAN", "starting_structure": "a calculated one from the Alexandria database"}, "values": {"electron_mass_mₑ": 14, "electron_masses_by_direction_mₑ": {"along a": 7.7, "along b": 17, "normal to the ab plane": "over 50"}, "electron_density_of_states_mass_mₑ": 19, "effective_density_of_conduction_states_at_300_K_per_cm3": 2.1e+21, "conduction_bottom_at": "Γ", "distance_to_the_next_conduction_band_eV": 0.0, "hole_mass_mₑ": 1.4, "hole_masses_by_direction_mₑ": {"along b": 0.64, "at 12° from c": 2.3, "at 12° from the normal to the bc plane": 12}, "hole_density_of_states_mass_mₑ": 3.7, "effective_density_of_valence_states_at_300_K_per_cm3": 1.8e+20, "valence_top_at": "zone-boundary point k = (0.5, 0.5, −0.5)", "distance_to_the_next_valence_band_eV": 0.32}, "ground_state": {"method": "r²SCAN", "program": "dft", "energy_above_hull_meV_per_atom": 29, "magnetic_order": "none"}, "notes_on_the_results": {"notes": ["Electrons, whose edge lies at Γ: 7.65 mₑ along a, 17.4 along b and 52 normal to the ab plane, with a harmonic mean of 14.5. Their density-of-states mass, with all bands and valleys, is 18.9 mₑ. At the edge's own wavevector, the next band lies 0.02 eV higher. Among the states within 0.1 eV of the edge, that vertical distance falls to zero."], "on_the_method": {"known_error": "We have no test on bands as narrow as its electrons', whose masses depend strongly on the functional, and whose real carriers often hop as small polarons, while in our tests the holes' masses of nine semiconductors were 13% off HSE06's."}}, "run_times": {"this_property": ["r²SCAN single point with band energies, 2 runs (9 atoms, 48 k-points): 9 s (bands at 1 k-point) and 16 s (bands at 86 k-points) on 4 vCPUs (Intel Xeon).", "r²SCAN single point with band energies, 4 runs (9 atoms, 48 k-points): from 5 s (bands at 320 k-points) to 14 s (bands at 296 k-points) on 16 vCPUs, summing to 39 s.", "BoltzTraP2, band interpolation and Boltzmann transport (9 atoms, 4 bands, 602 irreducible k-points): 7 s on 4 vCPUs (AMD EPYC).", "Together these used 13 vCPU-minutes."]}}